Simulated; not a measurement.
{"formula": "TiMnCoSi", "space_group": "F-43m", "property": "electronic permittivity and Born charges", "method": {"name": "HSE06 perturbation theory, with the ions held, on the structure from r²SCAN", "program": "dft", "known_error": "In our tests of HSE06 on 19 crystals without moments, the electronic permittivity was typically 2% from the measured one, and at worst 35% too low."}, "notes": ["The indices and the reflectance, at normal incidence, hold well below the gap and above the vibrations, and the polarisability is by Clausius and Mossotti's relation.", "The structure's stability wasn't tested in HSE06.", "The remaining notes are on the crystal's structure and ground state.", "r²SCAN puts the magnetic metals Cr, Fe and Co too low in energy beside many of their compounds, so one that has been made can seem unstable, most of all where that element is among its competing phases.", "In an intermetallic compound, boride, carbide or silicide of a transition metal, the gap in r²SCAN can be too wide as well as too narrow."], "caution": "Some of these results are doubtful; see the notes after them.", "structure": {"cell": {"a": 5.677}, "sites": [["Ti", "4a", 0, 0, 0], ["Mn", "4c", 0.25, 0.25, 0.25], ["Co", "4d", 0.75, 0.75, 0.75], ["Si", "4b", 0.5, 0.5, 0.5]], "relaxed_in": "r²SCAN", "starting_structure": "a calculated one from the Open Quantum Materials Database"}, "values": {"electronic_permittivity": 20.4, "refractive_index": 4.51, "principal_refractive_indices": [4.511, 4.511, 4.511], "birefringence": 0.0, "reflectance_below_the_gap": 0.406, "electronic_polarisability_Å3_per_formula_unit": 9.46, "electronic_permittivity_tensor": [[20.4, 0, 0], [0, 20.4, 0], [0, 0, 20.4]], "born_charges_e": [{"site": "Ti", "mean": 5.24}, {"site": "Mn", "mean": -5.1}, {"site": "Co", "mean": -4.21}, {"site": "Si", "mean": 4.07}]}, "ground_state": {"method": "r²SCAN", "program": "dft", "energy_above_hull_meV_per_atom": 65, "magnetic_order": "none"}, "notes_on_the_results": {"notes": ["Where the gap without exact exchange is narrow or closed, as it is here, HSE06's electronic permittivity can be far off."]}, "run_times": {"this_property": ["HSE06 single point (4 atoms, 6×6×6 k-mesh): 9 s on 16 vCPUs (Intel Xeon).", "HSE06 DFPT permittivity and Born charges with their ground state (4 atoms, 6×6×6 k-mesh, further k-points of its own for the field's response): 19 s on 16 vCPUs (Intel Xeon).", "Together these used 7.5 vCPU-minutes."]}}